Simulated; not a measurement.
{"formula": "ZrSeS", "space_group": "P3m1", "property": "a calculation that gave no result", "of": {"calculation": "a switching path"}, "method": {"name": "a switching path, for the crystal as relaxed in r²SCAN+rVV10", "program": "The DFT code for the ground state"}, "caution": "The crystal's structure or ground state is in some doubt; see the notes after the results.", "structure": {"cell": {"a": 3.731, "c": 6.029}, "sites": [["Zr", "1a", 0, 0, 0], ["Se", "1b", "1/3", "2/3", 0.2686], ["S", "1c", "2/3", "1/3", 0.7697]], "relaxed_in": "r²SCAN+rVV10", "starting_structure": "a calculated one from the Materials Project"}, "ground_state": {"method": "r²SCAN+rVV10", "program": "dft", "energy_above_hull_meV_per_atom": 0, "magnetic_order": "none"}, "notes_on_the_results": {"notes": ["The polarisation would be the change from a reference, a non-polar structure halfway to the reversed crystal, and each one that DFT was given couldn't be relaxed, or changed too far as it relaxed. The search found only far references, which take a large shear, or a shift of over 1.2 Å for some atom or 0.56 Å as a root mean square. A real crystal may well not switch by so long a route.", "The remaining notes are on the crystal's structure and ground state.", "At its size, the gap in r²SCAN+rVV10 is typically 20 to 40% too narrow, by our tests, and can be under half the real one."]}, "run_times": {"this_calculation": ["The learned potential PET-OMat, screening of polarisation-switching paths (3 atoms, 2 paths): 10 s on 4 vCPUs (AMD EPYC).", "r²SCAN+rVV10 relaxation, 4 runs (3 atoms): from 5 s (392 k-points, 5 steps) to 13 s (256 k-points, 16 steps) on 4 vCPUs (AMD EPYC), summing to 34 s.", "r²SCAN+rVV10 relaxation, 2 runs (3 atoms): 7 s (3,080 k-points, 4 steps) and 37 s (4,608 k-points, 5 steps) on 16 vCPUs.", "r²SCAN+rVV10 single point (3 atoms, 810 k-points): 3 s on 4 vCPUs (AMD EPYC).", "Together these used 15 vCPU-minutes."]}}